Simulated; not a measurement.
{"material": "amorphous Nb₀.₉Sm₀.₁O₁.₇₅N₀.₄₄ on monolayer WSe₂", "family": "amorphous insulators on monolayer channels", "design": {"channel": "WSe2", "host": "Nb", "guest": "Sm", "share": 0.1, "nitrogen": 0.2}, "what": "one periodic stack of amorphous Nb₀.₉Sm₀.₁O₁.₇₅N₀.₄₄ and monolayer WSe₂, with two interfaces", "formula": "Nb34Sm4W12H8N18O68Se24", "method": "A stack is periodic, with one perfect trigonal prismatic sheet of 12 formula units between the two faces of a film of the insulator. The film was melted and quenched alone by the learned potential PET-MAD, with every mass set to 25 u, and four hydrogens on each face, which extra anions balance (two H₂O in an oxide). Restraints kept it within 21 Å, the anions apart, and each hydrogen on an anion near its face. That potential, with D3's dispersion, laid the sheet on the film and set the stack's height. Then r²SCAN+rVV10 relaxed its atoms for up to about eight steps at Γ, and r²SCAN at one other k-point lined up the sheet and the film's middle by the potentials at their atoms. The insulator's edges are medians over 5 cells of the glass alone, which PET-MAD quenched and r²SCAN relaxed. They are from PBE0 with 1/ε∞ of exact exchange, in one snapshot of PET-MAD's zero-point and 300 K vibrations. The sheet is cut from the 2H crystal, as r²SCAN+rVV10 relaxes that. Its edges are the free sheet's in HSE06, each moved as spin–orbit coupling moves r²SCAN's. The code is our DFT code, but for the crystal, the spin–orbit shifts and the glass's ε∞, which are VASP's.", "check_against_measurements": {"summary": "This method failed its check, against 20 barriers for holes by photoemission on MoS₂ and WS₂ of one or more layers. A change of insulator was 1.31 eV off (root mean square), where 0.5 was allowed and predicting no change gives 1.28. The values were 1.0 eV off, and the worst, one each of TiO₂ and ZnO, 2.5 eV. Three changes of channel on silica were 0.95 eV off, against 0.57. Six conduction edges by internal photoemission were from 0.4 eV too low to 1.4 eV too high. These figures are from before hydrogen was tethered to the anions in the melt. The channel's gap, which the barrier for electrons subtracts, is unchecked, as are the density, the permittivity and the bonds.", "properties": {}}, "known_limit": "Where our DFT code holds a lanthanide's 4f shell in the core, it uses pslibrary's PAW files with an added f projector. That projector was set by agreement with VASP, so a repeat in VASP isn't wholly independent.", "caveats": ["The barriers rest on the dipoles of the film's faces, which the potential and the assumed amount of hydrogen set, and the standard errors leave that out. The potential feels no long-range field, and nothing keeps a film unpolarised. So a stack's barriers are for the film's middle, between faces whose own can differ by 2 eV. An insulator that is grown on a sheet may meet it quite differently, and its screening of the sheet's gap isn't included.", "A stack has a gap if r²SCAN gives it over 0.3 eV at its one k-point. The others are averaged in, and the mean is unsound if they are the majority.", "The learned potential treated Sm as Y. DFT has Sm with its 4f shell in the core, so the edges leave out any 4f levels.", "By our own rule, a cell is partly crystallised if its cations' strongest Bragg peak is over half a perfect crystal's. Glassy ones have 0.15 to 0.4 of it, and some lie between.", "The hybrid's gaps of these glasses can miss those of real films by about 2 eV either way. Silica's is 9.9 eV against a measured 8.9 (Afanas'ev and Stesmans, 2000).", "The quick quench leaves defects in some films, such as molecules of water, or silicon with under four anions."], "this_stack": {"electron_barrier_ev": -0.9, "hole_barrier_ev": 3.076, "r2scan_gap_at_one_k_point_ev": 0.831}, "mean_of_all_stacks": {"electron_barrier_ev": -0.535, "hole_barrier_ev": 2.703, "percent_with_a_gap": 93.75}, "partly_crystallised": false, "strongest_bragg_peak_of_the_cations": 0.279, "closest_pair_across_without_hydrogen": {"atoms": "Se–O", "angstrom": 2.94}, "hydrogens_on_no_anion": 0, "oxygens_with_two_or_more_hydrogens": 2, "quench_ps": 13.8, "structure_from_learned_potential": {"lattice_angstrom": [[11.424, 0.0, 0.0], [-5.712, 9.894, 0.0], [0.0, 0.0, 25.76]], "sites_fractional": [["W", 0.18, 0.6692, 0.0646], ["Se", 0.8462, 0.3361, 0.9996], ["Se", 0.8462, 0.3361, 0.1289], ["W", 0.3467, 0.0025, 0.0644], ["Se", 0.0128, 0.6687, 0.0005], ["Se", 0.0125, 0.6693, 0.1288], ["W", 0.1787, 0.1688, 0.0642], ["Se", 0.8471, 0.8363, 0.9992], ["Se", 0.8458, 0.8356, 0.1287], ["W", 0.3454, 0.5014, 0.0637], ["Se", 0.0128, 0.1693, 0.9995], ["Se", 0.0124, 0.1689, 0.1289], ["W", 0.5144, 0.8379, 0.0642], ["Se", 0.1793, 0.5029, 0.9996], ["Se", 0.1801, 0.5026, 0.1288], ["W", 0.513, 0.3356, 0.0639], ["Se", 0.1797, 0.0024, 0.0002], ["Se", 0.1791, 0.0022, 0.1289], ["W", 0.6809, 0.6693, 0.0636], ["Se", 0.3458, 0.3348, 0.9993], ["Se", 0.3459, 0.3352, 0.1281], ["W", 0.8461, 0.0026, 0.0642], ["Se", 0.513, 0.6694, 0.9995], ["Se", 0.514, 0.6702, 0.1269], ["W", 0.6798, 0.1694, 0.0642], ["Se", 0.3475, 0.8358, 0.0006], ["Se", 0.3468, 0.8361, 0.1289], ["W", 0.8452, 0.5021, 0.0644], ["Se", 0.5125, 0.1682, 0.9996], ["Se", 0.513, 0.1697, 0.1288], ["W", 0.0123, 0.8359, 0.0644], ["Se", 0.6796, 0.5019, 0.9992], ["Se", 0.6787, 0.5027, 0.1287], ["W", 0.0125, 0.3356, 0.0643], ["Se", 0.6803, 0.0034, 0.9993], ["Se", 0.6803, 0.0035, 0.129], ["Nb", 0.0921, 0.0783, 0.5474], ["O", 0.9276, 0.6977, 0.8712], ["O", 0.5853, 0.4155, 0.318], ["Sm", 0.7356, 0.2174, 0.4535], ["O", 0.142, 0.5623, 0.4212], ["O", 0.4203, 0.5115, 0.2317], ["O", 0.0662, 0.1903, 0.8294], ["O", 0.4206, 0.7302, 0.4636], ["Nb", 0.2667, 0.6828, 0.633], ["Nb", 0.4936, 0.5096, 0.6196], ["O", 0.2906, 0.4728, 0.4425], ["Nb", 0.8124, 0.4815, 0.7374], ["O", 0.1499, 0.4747, 0.5196], ["O", 0.082, 0.8364, 0.7228], ["N", 0.9962, 0.7911, 0.2854], ["Nb", 0.2488, 0.2849, 0.8025], ["O", 0.4002, 0.0075, 0.5902], ["Sm", 0.9752, 0.6401, 0.5531], ["O", 0.1471, 0.0258, 0.4009], ["O", 0.1421, 0.316, 0.6748], ["O", 0.9273, 0.9748, 0.3328], ["Nb", 0.8445, 0.7733, 0.3214], ["Nb", 0.7668, 0.0006, 0.6707], ["Nb", 0.342, 0.5397, 0.7268], ["O", 0.5509, 0.0505, 0.8324], ["O", 0.7853, 0.5564, 0.6717], ["O", 0.1073, 0.0763, 0.6248], ["Sm", 0.5575, 0.9231, 0.7675], ["O", 0.5632, 0.1676, 0.3847], ["Nb", 0.1085, 0.8472, 0.4514], ["Nb", 0.4439, 0.0398, 0.6588], ["Nb", 0.6303, 0.8673, 0.4343], ["Nb", 0.4332, 0.9725, 0.3803], ["O", 0.7623, 0.0098, 0.8021], ["O", 0.94, 0.8721, 0.4436], ["N", 0.7608, 0.6343, 0.5233], ["N", 0.6718, 0.1325, 0.5482], ["O", 0.1296, 0.7615, 0.6257], ["Nb", 0.3394, 0.5857, 0.5147], ["O", 0.7613, 0.4032, 0.4028], ["O", 0.8939, 0.3862, 0.6996], ["Nb", 0.6693, 0.2906, 0.5782], ["O", 0.3101, 0.9231, 0.3268], ["O", 0.3504, 0.3557, 0.7351], ["O", 0.9204, 0.0955, 0.7147], ["O", 0.9748, 0.833, 0.5769], ["O", 0.7196, 0.7927, 0.3906], ["O", 0.3134, 0.3216, 0.3018], ["N", 0.6842, 0.7948, 0.491], ["N", 0.943, 0.6505, 0.4612], ["O", 0.1073, 0.7591, 0.3862], ["Nb", 0.2384, 0.1839, 0.446], ["Nb", 0.579, 0.3549, 0.3846], ["Nb", 0.0162, 0.3774, 0.6558], ["Nb", 0.737, 0.687, 0.6985], ["O", 0.8014, 0.0438, 0.4225], ["O", 0.3203, 0.9369, 0.4378], ["O", 0.8407, 0.4228, 0.5827], ["O", 0.5394, 0.5674, 0.6965], ["O", 0.6696, 0.3303, 0.7709], ["O", 0.1687, 0.7896, 0.5107], ["Nb", 0.2274, 0.2107, 0.6819], ["O", 0.1896, 0.7284, 0.2394], ["N", 0.9093, 0.0038, 0.5323], ["O", 0.0856, 0.5211, 0.6096], ["N", 0.0866, 0.2104, 0.4182], ["O", 0.5695, 0.2919, 0.8789], ["Nb", 0.77, 0.6821, 0.4476], ["Nb", 0.9543, 0.0231, 0.402], ["Nb", 0.9334, 0.0495, 0.786], ["N", 0.4818, 0.8332, 0.3764], ["N", 0.175, 0.0256, 0.4962], ["N", 0.2729, 0.042, 0.6758], ["Nb", 0.5164, 0.5351, 0.2945], ["Nb", 0.2482, 0.0023, 0.757], ["Nb", 0.5398, 0.2025, 0.8208], ["O", 0.1957, 0.8324, 0.9125], ["N", 0.4506, 0.5217, 0.5452], ["O", 0.5734, 0.9981, 0.4567], ["N", 0.966, 0.5744, 0.7793], ["O", 0.3548, 0.1632, 0.8062], ["Nb", 0.1275, 0.7469, 0.3064], ["O", 0.6708, 0.6827, 0.614], ["O", 0.3999, 0.2816, 0.4921], ["O", 0.4256, 0.0229, 0.7437], ["O", 0.3592, 0.3584, 0.8616], ["O", 0.4367, 0.697, 0.7606], ["O", 0.3839, 0.8418, 0.6688], ["N", 0.1583, 0.1167, 0.749], ["O", 0.6479, 0.3261, 0.5028], ["O", 0.3786, 0.3245, 0.6386], ["Nb", 0.0793, 0.887, 0.6514], ["O", 0.2499, 0.6503, 0.3293], ["O", 0.8991, 0.8481, 0.6708], ["O", 0.5864, 0.22, 0.646], ["O", 0.7306, 0.9357, 0.6006], ["O", 0.5879, 0.4156, 0.5836], ["N", 0.3447, 0.7169, 0.5652], ["O", 0.9906, 0.5621, 0.3272], ["Nb", 0.088, 0.3707, 0.4555], ["N", 0.605, 0.5019, 0.4353], ["O", 0.6353, 0.0403, 0.6903], ["Sm", 0.3982, 0.9086, 0.5166], ["N", 0.8985, 0.2031, 0.6231], ["O", 0.1614, 0.2438, 0.5131], ["Nb", 0.9748, 0.7367, 0.7987], ["O", 0.2333, 0.4394, 0.7863], ["O", 0.1956, 0.5619, 0.6999], ["Nb", 0.3333, 0.6388, 0.3856], ["O", 0.9226, 0.2493, 0.5016], ["O", 0.9333, 0.8947, 0.8006], ["N", 0.7878, 0.6468, 0.7622], ["O", 0.3674, 0.5729, 0.6419], ["O", 0.1715, 0.8735, 0.8109], ["O", 0.834, 0.6504, 0.3734], ["O", 0.6884, 0.8427, 0.7108], ["O", 0.3857, 0.2598, 0.3934], ["O", 0.9395, 0.3595, 0.4164], ["Nb", 0.555, 0.4375, 0.5086], ["Nb", 0.9605, 0.5485, 0.3995], ["N", 0.6819, 0.685, 0.2808], ["Nb", 0.7832, 0.7985, 0.5566], ["O", 0.4391, 0.5722, 0.3515], ["Nb", 0.8322, 0.1236, 0.5577], ["H", 0.2539, 0.6971, 0.2399], ["H", 0.4589, 0.5727, 0.2023], ["H", 0.2757, 0.2594, 0.2732], ["H", 0.3137, 0.2708, 0.3323], ["H", 0.4259, 0.3368, 0.8754], ["H", 0.1013, 0.7909, 0.9027], ["H", 0.241, 0.8718, 0.8802], ["H", 0.8948, 0.607, 0.8835]]}, "structure_after_r2scan": {"lattice_angstrom": [[11.424, 0.0, 0.0], [-5.712, 9.894, 0.0], [0.0, 0.0, 25.76]], "sites_fractional": [["W", 0.2125, 0.6651, 0.0626], ["Se", 0.8784, 0.3314, 0.9977], ["Se", 0.8786, 0.3314, 0.1276], ["W", 0.3784, 0.9979, 0.0627], ["Se", 0.0439, 0.6635, 0.9986], ["Se", 0.0444, 0.6646, 0.1272], ["W", 0.2121, 0.1648, 0.0628], ["Se", 0.8792, 0.8321, 0.9974], ["Se", 0.879, 0.8316, 0.1275], ["W", 0.3777, 0.4975, 0.0623], ["Se", 0.0455, 0.165, 0.9978], ["Se", 0.0452, 0.1651, 0.1274], ["W", 0.546, 0.8333, 0.0627], ["Se", 0.2119, 0.4985, 0.9974], ["Se", 0.2116, 0.4983, 0.1274], ["W", 0.5455, 0.3316, 0.0623], ["Se", 0.2123, 0.9991, 0.9979], ["Se", 0.2117, 0.9979, 0.1278], ["W", 0.7137, 0.665, 0.0623], ["Se", 0.3785, 0.3311, 0.9976], ["Se", 0.3789, 0.3313, 0.1273], ["W", 0.8784, 0.9979, 0.0626], ["Se", 0.5457, 0.6654, 0.9979], ["Se", 0.5469, 0.6661, 0.1259], ["W", 0.7122, 0.1648, 0.0626], ["Se", 0.38, 0.8321, 0.998], ["Se", 0.3789, 0.8316, 0.1277], ["W", 0.8773, 0.4972, 0.0628], ["Se", 0.5451, 0.1642, 0.9977], ["Se", 0.5454, 0.1651, 0.1274], ["W", 0.0453, 0.8321, 0.0626], ["Se", 0.712, 0.4979, 0.9973], ["Se", 0.7114, 0.498, 0.1276], ["W", 0.0454, 0.3321, 0.0625], ["Se", 0.7123, 0.9987, 0.9975], ["Se", 0.7126, 0.9989, 0.1276], ["Nb", 0.0833, 0.0778, 0.5486], ["O", 0.9204, 0.694, 0.8737], ["O", 0.5706, 0.4136, 0.3171], ["Sm", 0.7273, 0.2182, 0.4527], ["O", 0.134, 0.5656, 0.4224], ["O", 0.4082, 0.5234, 0.232], ["O", 0.0573, 0.1905, 0.8322], ["O", 0.411, 0.7284, 0.4634], ["Nb", 0.2587, 0.6832, 0.6344], ["Nb", 0.4883, 0.5093, 0.6194], ["O", 0.2797, 0.471, 0.4432], ["Nb", 0.8087, 0.4917, 0.7385], ["O", 0.1411, 0.4756, 0.5203], ["O", 0.0719, 0.8399, 0.7237], ["N", 0.9876, 0.7929, 0.287], ["Nb", 0.2384, 0.2888, 0.8044], ["O", 0.3947, 0.023, 0.5919], ["Sm", 0.9654, 0.6366, 0.5553], ["O", 0.1352, 0.0257, 0.4013], ["O", 0.132, 0.3177, 0.675], ["O", 0.9136, 0.9733, 0.3337], ["Nb", 0.833, 0.7742, 0.321], ["Nb", 0.7585, 0.9992, 0.6726], ["Nb", 0.3339, 0.5342, 0.7254], ["O", 0.5437, 0.0643, 0.8351], ["O", 0.7913, 0.5698, 0.6713], ["O", 0.098, 0.0773, 0.6257], ["Sm", 0.5454, 0.9231, 0.772], ["O", 0.5526, 0.1672, 0.3819], ["Nb", 0.0969, 0.8463, 0.4504], ["Nb", 0.4325, 0.042, 0.6615], ["Nb", 0.6205, 0.8655, 0.4333], ["Nb", 0.4235, 0.972, 0.3799], ["O", 0.7556, 0.0102, 0.8058], ["O", 0.929, 0.8721, 0.446], ["N", 0.7497, 0.6346, 0.5234], ["N", 0.6558, 0.1251, 0.5481], ["O", 0.1247, 0.7691, 0.6269], ["Nb", 0.3313, 0.5864, 0.5149], ["O", 0.751, 0.4037, 0.4016], ["O", 0.887, 0.3892, 0.6995], ["Nb", 0.6542, 0.2808, 0.5813], ["O", 0.2999, 0.9208, 0.3268], ["O", 0.3435, 0.3573, 0.7362], ["O", 0.9087, 0.1, 0.7171], ["O", 0.9631, 0.8353, 0.5782], ["O", 0.7075, 0.7871, 0.3912], ["O", 0.2988, 0.32, 0.2992], ["N", 0.6684, 0.7946, 0.4924], ["N", 0.9285, 0.6483, 0.46], ["O", 0.0964, 0.758, 0.3857], ["Nb", 0.2308, 0.1857, 0.4478], ["Nb", 0.5663, 0.3524, 0.3829], ["Nb", 0.0073, 0.3829, 0.6557], ["Nb", 0.7308, 0.6904, 0.6989], ["O", 0.7931, 0.0396, 0.424], ["O", 0.308, 0.9377, 0.436], ["O", 0.8264, 0.4098, 0.5846], ["O", 0.5337, 0.5641, 0.6961], ["O", 0.6662, 0.3409, 0.7727], ["O", 0.1567, 0.7894, 0.5091], ["Nb", 0.2172, 0.2133, 0.6827], ["O", 0.182, 0.7318, 0.239], ["N", 0.9003, 0.0052, 0.5326], ["O", 0.0758, 0.5285, 0.609], ["N", 0.0779, 0.2112, 0.4198], ["O", 0.5595, 0.3056, 0.8805], ["Nb", 0.7594, 0.6799, 0.4467], ["Nb", 0.9491, 0.0233, 0.4025], ["Nb", 0.9259, 0.0516, 0.7882], ["N", 0.4706, 0.8301, 0.3755], ["N", 0.1692, 0.0267, 0.4968], ["N", 0.2628, 0.0467, 0.6781], ["Nb", 0.5024, 0.5349, 0.2934], ["Nb", 0.2375, 0.0073, 0.7591], ["Nb", 0.5339, 0.2164, 0.8229], ["O", 0.2122, 0.8144, 0.9086], ["N", 0.442, 0.5215, 0.5464], ["O", 0.5606, 0.9967, 0.4527], ["N", 0.9649, 0.5824, 0.7785], ["O", 0.3479, 0.1708, 0.8058], ["Nb", 0.1196, 0.7481, 0.3051], ["O", 0.6641, 0.6839, 0.6148], ["O", 0.3911, 0.2855, 0.4929], ["O", 0.4114, 0.0204, 0.7452], ["O", 0.3527, 0.3673, 0.8616], ["O", 0.4254, 0.6895, 0.7596], ["O", 0.3774, 0.8463, 0.6682], ["N", 0.1468, 0.1215, 0.7508], ["O", 0.6361, 0.3244, 0.5053], ["O", 0.3656, 0.3251, 0.6387], ["Nb", 0.0693, 0.889, 0.6531], ["O", 0.2375, 0.6469, 0.3298], ["O", 0.8894, 0.857, 0.6721], ["O", 0.58, 0.2216, 0.6505], ["O", 0.7206, 0.936, 0.6014], ["O", 0.581, 0.4164, 0.5861], ["N", 0.3361, 0.7155, 0.566], ["O", 0.9803, 0.5614, 0.3262], ["Nb", 0.079, 0.3724, 0.4558], ["N", 0.596, 0.5007, 0.4359], ["O", 0.6278, 0.0401, 0.6918], ["Sm", 0.3924, 0.9147, 0.5176], ["N", 0.8922, 0.2044, 0.6229], ["O", 0.1552, 0.2431, 0.5151], ["Nb", 0.9657, 0.7376, 0.8026], ["O", 0.2158, 0.4357, 0.7839], ["O", 0.1831, 0.5596, 0.6979], ["Nb", 0.3223, 0.6366, 0.3854], ["O", 0.9159, 0.2501, 0.5026], ["O", 0.9274, 0.8972, 0.8013], ["N", 0.7782, 0.6487, 0.7635], ["O", 0.3604, 0.5748, 0.6434], ["O", 0.1597, 0.8785, 0.8125], ["O", 0.8241, 0.6511, 0.3728], ["O", 0.6781, 0.8407, 0.7123], ["O", 0.375, 0.2583, 0.3939], ["O", 0.9339, 0.3609, 0.4143], ["Nb", 0.5514, 0.4385, 0.5094], ["Nb", 0.9512, 0.5493, 0.3978], ["N", 0.6696, 0.6828, 0.2814], ["Nb", 0.7715, 0.8014, 0.5563], ["O", 0.4282, 0.5676, 0.3527], ["Nb", 0.8215, 0.1223, 0.5587], ["H", 0.2509, 0.708, 0.233], ["H", 0.4538, 0.5803, 0.2018], ["H", 0.2584, 0.2666, 0.2686], ["H", 0.2956, 0.2609, 0.3271], ["H", 0.4212, 0.3504, 0.8772], ["H", 0.1183, 0.7833, 0.901], ["H", 0.26, 0.8795, 0.8816], ["H", 0.88, 0.6057, 0.8896]]}, "definitions": "The barrier for holes is the channel's valence edge less the insulator's, and that for electrons is the insulator's conduction edge less the channel's. By our own rule, the glass's valence edge passes over one filled level for every 20 anions, which in oxides usually puts it 0.2 to 0.7 eV under the highest, and with nitrogen can put it further. Its conduction edge passes over up to as many empty levels that are spread over fewer than ten atoms.", "run_times": ["r²SCAN and HSE06 on the channel in our DFT code, 2 runs (3 to 12 atoms): 24 to 45 s each on 16 vCPUs (AMD EPYC, Intel Xeon).", "melt, quench and vibrations of the glass with PET-MAD, 6 runs (102 atoms): 1,970 to 2,601 s each on 4 vCPUs (AMD EPYC).", "r²SCAN relaxation of the glass in our DFT code, 5 runs (102 atoms): 301 to 576 s each on 16 vCPUs (AMD EPYC).", "levels of the glass in our DFT code, once with HSE06 and twice with dielectric-dependent PBE0, 5 runs (102 atoms): 281 to 441 s each on 16 vCPUs (AMD EPYC, Intel Xeon).", "r²SCAN relaxation of the glass in our DFT code, with no result: 318 s on 16 vCPUs (AMD EPYC).", "melt and quench of the film with PET-MAD, 16 runs (132 atoms): 1,771 to 2,637 s each on 4 vCPUs (AMD EPYC).", "relaxation of the sheet on the film with PET-MAD and D3, 16 runs (168 atoms): 226 to 807 s each on 4 vCPUs (AMD EPYC, Intel Xeon).", "r²SCAN+rVV10 relaxation of the stack in our DFT code, 16 runs (168 atoms): 99 to 246 s each on 16 vCPUs (AMD EPYC, Intel Xeon)."]}